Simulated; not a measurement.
{"formula": "ZnFeGeO4", "space_group": "P4_122", "property": "refractive index and optical absorption", "method": {"name": "r²SCAN+U by independent particles, moved to HSE06's gap, without excitons, local fields, phonons or spin–orbit coupling", "program": "dft", "known_error": "We have no test on magnets, and in our tests on 54 other crystals with direct gaps over 1.2 eV, it missed the refractive index measured below the gap by 3% on average."}, "notes": ["In a magnet one shift for all transitions is crude, and those within an ion's own shell, which colour many such crystals, are missing.", "The onsets share the error of HSE06's gap. In our tests on 44 magnetic insulators of 3d metals, HSE06 missed the measured gap, mostly an edge of absorption, by 0.7 eV on average, and was usually too wide.", "The remaining notes are on the crystal's structure and ground state.", "In our tests on oxides, the gap in r²SCAN with a U missed measured ones by 0.5 eV on average, and was about as often too wide as too narrow.", "r²SCAN+U can choose the wrong magnetic order, or give one to a crystal that really has none."], "caution": "Some of these results are doubtful; see the notes after them.", "structure": {"cell": {"a": 6.018, "c": 8.158}, "sites": [["Zn", "4c", 0.2525, 0.2525, 0.375], ["Fe", "4a", 0, 0.2458, 0], ["Ge", "4b", 0.5, 0.2487, 0], ["O", "8d", 0.0327, 0.2754, 0.7446], ["O", "8d", 0.2737, 0.4793, 0.9826]], "relaxed_in": "r²SCAN+U (U = 2.5 eV on Fe)", "starting_structure": "a calculated one from the Open Quantum Materials Database"}, "values": {"refractive_index_at_long_wavelengths": 1.97, "electronic_permittivity": 3.88, "refractive_index_at_589_nm": 2.02, "refractive_index_at_589_nm_by_polarisation": {"across c": 2.02, "along c": 2.01}, "birefringence_at_long_wavelengths": 0.008, "birefringence_at_589_nm": 0.011, "abbe_number": null, "onset_of_direct_absorption_at_1_per_μm_eV": 3.47, "onset_above_band_gap_eV": 1.77, "onset_of_direct_absorption_at_10_per_μm_eV": 4.57, "direct_absorption_at_589_nm_per_μm": 0.088, "efficiency_of_an_ideal_solar_cell_0.5_μm_thick_by_direct_absorption_percent": 3.8}, "ground_state": {"method": "r²SCAN+U", "program": "dft", "energy_above_hull_meV_per_atom": 6, "magnetic_order": "antiferromagnetic"}, "notes_on_the_results": {"notes": ["Every transition is moved up by 0.54 eV, which makes the least direct gap 1.70 eV, as in HSE06. That is also its band gap.", "The transition across r²SCAN+U's least direct gap is forbidden or nearly so: its Kane energy 2|p|²/m is under 0.01 eV. The first transition at that point whose mean Kane energy is 1 eV or more lies 2.31 eV higher.", "Direct absorption that is under 1 per μm, but can still matter in a thick piece, begins at the least direct gap of 1.70 eV.", "Some polarisation reaches 1 per μm at 3.43 eV, and at 3.53 eV all of them do, a spread of 0.11 eV. By axis, it is first reached at 3.43 eV across c and 3.53 eV along c.", "Up to 9 eV, the mean ε₂, smoothed by 0.1 eV, has peaks of 1.7 at 5.1 eV and 2.9 at 7.2 eV.", "Light of 589 nm lies above the direct gap, so the index there is the real part of a complex one, which we haven't tested and which can change fast with the wavelength. The mean index rises by 0.0350 from 656 to 486 nm, for an Abbe number of 29.1, which doesn't count, since the crystal absorbs at or near those wavelengths.", "Sunlight (AM1.5G) offers 22.5 mA/cm² above the band gap of 1.70 eV, of which a film 500 nm thick on a mirror, with no reflection at its front, absorbs 3.1. With only the radiative loss of a perfect absorber with that gap, a film's efficiency would be 3.8%."]}, "run_times": {"this_property": ["HSE06 single point with band energies (56 atoms, 8 k-points, bands at 2 k-points, spin-polarised): 86 s on 32 vCPUs (AMD EPYC).", "r²SCAN+U single point with independent-particle optics (56 atoms, 72 k-points, 36-point k-mesh for the optics, 444 bands, k·p interpolation between the k-points, spin-polarised): 3.7 min on 16 vCPUs (AMD EPYC).", "r²SCAN+U single point with independent-particle optics (56 atoms, 72 k-points, 1 k-point for the optics, 108 empty bands, spin-polarised): 2.9 min on 16 vCPUs (AMD EPYC).", "Together these used 2.5 vCPU-hours."]}}